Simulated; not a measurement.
{"formula": "Ca5Zn2Al", "space_group": "I4/mcm", "property": "orbital make-up of the electronic states", "method": {"name": "r²SCAN, with Löwdin's projections of the states", "program": "our DFT code", "known_error": "In our tests on 61 crystals, our DFT code and VASP agreed within 0.05 eV on a centre and 1 point on a share nine times in ten, but another choice of orbitals often changes a share by 10 to 60% of itself, and typically moves a centre by 0.1 eV, or by 0.3 for an early metal's d and 0.7 for a metal's p."}, "notes": ["Our DFT code projects the states on free atoms' orbitals, made orthogonal by Löwdin's method, and our own script averages over energy, so counts and shares are approximate.", "A shell's centre is the mean energy of the middle 80% of its filled states, over all its element's atoms, and its marks are the means around their 10% and 90% points. Its count includes its share of the bonds, so a formally empty shell has one too.", "In our tests against measurement (in arXiv:1505.05245 and arXiv:2007.11150), r²SCAN put the d states of Zn and Cd 1.6 to 3.2 eV too high.", "Energies are from the Fermi level, and states are counted down to −17 eV. A shell may have gaps between its marks, so its centre is a mean and needn't be a level. Weight in a distant band can pull a mark far out, and the centre too.", "Densities of states are of both spins, and are converged to about 5%, except beside narrow peaks and in dips. Those at the Fermi level are averaged over about 0.1 eV, so beside a steep edge they take in its tail.", "The rest of the states lies in shells that aren't named, such as most elements' outer s, or in no orbital, as between the atoms. Most metals' empty p shells aren't projected on, so their neighbours' counts and shares take in part of that weight.", "The empty d shell of Ca is projected on for the shares, and not for the counts.", "The d shell of Ca is wide enough to take in part of the neighbours' states, so its weight at the Fermi level can be too high."], "caution": "The crystal's structure or ground state is in some doubt; see the notes after the results.", "values": {"filled_shells": {"Zn 3d": {"electrons_per_atom": 10.0, "centre_eV": -7.33, "lower_mark_eV": -7.6, "upper_mark_eV": -7.1}, "Al 3p": {"electrons_per_atom": 3.7, "centre_eV": -1.04, "lower_mark_eV": -2.2, "upper_mark_eV": -0.2}}, "states_at_the_fermi_level_per_eV_per_atom": 0.7, "mean_states_per_eV_per_atom_in_ranges_from_the_fermi_level": {"−1.5 to 0 eV": 0.62, "−0.3 to 0 eV": 0.76, "0 to 0.3 eV": 0.74, "0 to 1.5 eV": 0.81}, "shares_at_the_fermi_level_percent": {"Ca 3d": 51, "Al 3p": 13, "the rest": 36}, "states_at_the_fermi_level_per_eV_per_atom_of_its_element": {"Ca 3d": 0.57, "Zn 3d": 0.006, "Al 3p": 0.73}}, "structure": {"cell": {"a": 7.914, "c": 15.237}, "sites": [["Ca", "4c", 0, 0, 0], ["Ca", "16l", 0.1763, 0.6763, 0.1459], ["Zn", "8h", 0.3896, 0.8896, 0], ["Al", "4a", 0, 0, 0.25]], "relaxed_in": "r²SCAN", "starting_structure": "a calculated one from the Alexandria database"}, "ground_state": {"method": "r²SCAN", "program": "our DFT code", "energy_above_hull_meV_per_atom": 0, "magnetic_order": "ferrimagnetic"}, "notes_on_the_results": {"notes": ["Within 1.5 eV of the Fermi level the density of states, per eV and atom and averaged over about 0.1 eV, is highest (1.34) at +1.45 eV. Within 1.5 eV of the Fermi level it is lowest (0.36) at +1.15 eV.", "The remaining notes are on the crystal's structure and ground state.", "DFT often gives a metal weak moments that the real one lacks, so this one's may not be real."]}, "run_times": {"this_property": ["Our DFT code, r²SCAN single point with density of states, 4 runs (16 atoms, 5×5×5 k-mesh, 10×10×10 k-mesh for the density of states, spin-polarised): 81 s to 2.8 min each on 16 vCPUs (AMD EPYC), summing to 7.2 min.", "Of these, the runs added for the analysis of the shells (methods run: r²SCAN) used 66 vCPU-minutes.", "Of these, the runs added for the analysis of the Fermi level (methods run: r²SCAN) used 48 vCPU-minutes.", "A calculation may also rest on runs that weren't added for it."]}}